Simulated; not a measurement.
{"formula": "Cs2BeSe2", "space_group": "Cmmm", "property": "lattice thermal conductivity", "of": {"temperature_K": 600}, "method": {"name": "the phonons' Boltzmann equation by relaxation times, with three-phonon and isotope scattering, and wave-like tunnelling between branches, on forces from r²SCAN+rVV10", "program": "The DFT code and phono3py 4.13, with our own scripts for the force constants", "known_error": "In our tests near 300 K, some in PBEsol, crystals that were too anharmonic for this method or had imaginary modes came out at 0.3 to 4 times the measured value."}, "notes": ["The crystal is taken as perfectly ordered, and any mixing of its elements on one kind of site, as in a solid solution, would usually lower the conductivity, and greatly if their masses differ widely.", "Wavevectors q are in the reciprocal axes of the conventional cell.", "The remaining notes are on the crystal's structure and ground state.", "The gap in r²SCAN+rVV10 is typically 20 to 30% too narrow, by our tests."], "caution": "Some of these results are doubtful; see the notes after them.", "structure": {"cell": {"a": 8.066, "b": 9.49, "c": 4.622}, "sites": [["Cs", "4i", 0, 0.2164, 0], ["Be", "2c", 0.5, 0, 0.5], ["Se", "4h", 0.2552, 0, 0.5]], "relaxed_in": "r²SCAN+rVV10", "starting_structure": "a calculated one, made by putting other elements into a structure from the Materials Project or the Crystallography Open Database and relaxing it with the learned potential PET-OMat"}, "values": {"conductivity_W_per_m_K": null}, "ground_state": {"method": "r²SCAN+rVV10", "program": "dft", "energy_above_hull_meV_per_atom": 84, "magnetic_order": "none"}, "notes_on_the_results": {"notes": ["The conductivity isn't settled, since the fitted force constants give imaginary phonons, among them a long sound wave of 2i cm⁻¹ at q = (0, 0, 1/13) (in the Brillouin zone of Cmmm), moving the atoms mostly along a, with 61% of its kinetic energy on Cs and 37% on Se, which may be the fit's error or a real instability.", "With the imaginary modes simply left out, phono3py gives 0.82 W/(m K) at 600 K, as a mean over directions, with principal values from 0.45 to 1.1. That is by relaxation times and tunnelling, and without four-phonon scattering. It may be far off, and counts as no value. In our test in DFT, five real crystals with modes of up to 110i cm⁻¹ came out at 0.3 to 1.9 times their measured conductivities.", "A separate calculation of its harmonic spectrum, by frozen waves, found no imaginary mode at its own wavevectors.", "The remaining notes are on the crystal's structure and ground state.", "The crystal's relaxation began in space group Pbam with 10 atoms in the primitive cell, and ended within 0.03 Å of the higher symmetry of space group Cmmm.", "The crystal lies 84 meV per atom above another structure of this formula, one built by analogy with a form of Cs₂BeO₂, in space group P2_1/c."]}, "run_times": {"this_property": ["Drawing of randomly displaced supercells: 1 s on 4 vCPUs (AMD EPYC).", "r²SCAN+rVV10 single point, 86 runs: from 5 s to 36 s (both of those: 30 atoms, 2×2×2 k-mesh) on 16 vCPUs, summing to 20 min.", "r²SCAN+rVV10 single point, 56 runs: from 10 s (20 atoms, 8 k-points) to 44 s (25 atoms, 2×2×2 k-mesh) on 4 vCPUs (Intel Xeon), summing to 20 min.", "r²SCAN DFPT permittivity and Born charges with their ground state (5 atoms, 54 k-points, further k-points of its own for the field's response): 22 s on 4 vCPUs (Intel Xeon).", "phono3py, harmonic phonons, after a fit of force constants to given forces (5 atoms, 2,754 q-points): 10 s on 16 vCPUs (AMD EPYC).", "phono3py, phonon Boltzmann transport by relaxation times with three-phonon scattering, after a fit of force constants to given forces (5 atoms, 2,754 q-points): 3.0 min on 16 vCPUs (AMD EPYC).", "Together these used 7.5 vCPU-hours."]}}